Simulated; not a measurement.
{"formula": "NiCuAuZn", "space_group": "Pmmm", "property": "electron–phonon coupling and superconductivity", "method": {"name": "Harmonic phonons and their coupling to the electrons by linear response in r²SCAN, without spin–orbit coupling, and then the isotropic Eliashberg equations, with an assumed μ* of 0.13, the conventional value (arXiv:cond-mat/9604124), which we take at the phonons' root mean square energy", "program": "dft", "known_error": "In our tests on 39 superconductors it gave 0.3 to 5.5 times the measured transition temperature, and typically 1.3 times, on 20 its λ was typically 1.5 times the value inferred from experiment, and a few metals that hardly superconduct, or don't, got transitions of up to 12 K."}, "notes": ["The mesh of phonons stands for a supercell 11 Å wide. The electrons' smearing of 0.4 eV, with which the phonons were calculated, can hide a weak charge-density wave. For the sums over the Fermi surface, the phonons and their coupling were interpolated onto a much denser mesh.", "Spin–orbit coupling is left out, which may matter with Au.", "A transition temperature of zero means that none was found down to 0.1 K."], "caution": "Some of these results are doubtful; see the notes after them.", "values": {"electron_phonon_coupling_lambda": 0.13, "lambda_by_the_element_that_moves": {"Ni": 0.03, "Cu": 0.03, "Au": 0.04, "Zn": 0.03}, "three_lowest_branches_share_of_lambda_percent": 35, "most_strongly_coupled_share_of_the_zone_that_gives_half_of_lambda_percent": 36, "superconducting_temperature_K": 0.0, "superconducting_temperature_at_other_mu_star_K": {"0.10": 0, "0.16": 0}, "superconducting_temperature_anisotropic_K": 0.0, "sommerfeld_coefficient_with_phonon_enhancement_mJ_per_K2_per_mol_of_formula_units": 2.5, "states_of_both_spins_at_fermi_level_per_eV_per_atom": 0.24, "plasma_energy_eV": 5.4, "root_mean_square_fermi_speed_1e6_m_per_s": 0.79, "coupling_weighted_logarithmic_mean_phonon_energy_meV": 14, "coupling_weighted_root_mean_square_phonon_energy_meV": 16, "lambda_times_mean_square_phonon_energy_meV2": 36, "phonon_energy_below_which_half_of_lambda_lies_meV": 14, "highest_phonon_energy_meV": 30}, "structure": {"cell": {"a": 3.686, "b": 3.716, "c": 3.827}, "sites": [["Ni", "1a", 0, 0, 0], ["Cu", "1d", 0.5, 0, 0.5], ["Au", "1g", 0, 0.5, 0.5], ["Zn", "1f", 0.5, 0.5, 0]], "relaxed_in": "r²SCAN", "starting_structure": "a calculated one from the Alexandria database"}, "ground_state": {"method": "r²SCAN", "program": "dft", "energy_above_hull_meV_per_atom": 15, "magnetic_order": "none"}, "notes_on_the_results": {"notes": ["With an eighth of the points on the mesh for the Fermi surface, λ comes out 3% lower. The full mesh's density of states is within 3% of the converged one. The phonons' own mesh wasn't refined. The phonons were calculated directly at none of the wavevectors that would double the primitive cell, so an instability there could be missed."]}, "run_times": {"this_property": ["r²SCAN single point (4 atoms, 180 k-points): 4 s on 4 vCPUs (Intel Xeon).", "r²SCAN relaxation (4 atoms, 686 k-points, 4 steps): 15 s on 4 vCPUs (Intel Xeon).", "r²SCAN relaxation (4 atoms, 4,056 k-points, 4 steps): 21 s on 16 vCPUs (Intel Xeon).", "r²SCAN DFPT electron–phonon coupling with its ground state, Boltzmann resistivity and Eliashberg equations (4 atoms, 9×9×9 k-mesh, 3×3×3 q-mesh, 22×22×22 fine k- and q-mesh): 38 min on 60 vCPUs (Intel Xeon).", "Together these used 38 vCPU-hours."]}}